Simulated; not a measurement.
{"formula": "Li2Mg3MnO6", "space_group": "C2/m", "property": "effective masses", "method": {"name": "r²SCAN+U without spin–orbit coupling or phonons, as the bare bands' conductivity masses, averaged over each edge's carriers at 300 K", "program": "The DFT code and BoltzTraP2 26.3.1", "known_error": "We have no test on magnets, whose masses depend strongly on the functional and the U."}, "notes": ["A carrier's mass is the harmonic mean over directions.", "The distance to the next band is the least at one k-point, among the states within 0.1 eV of the edge.", "A density-of-states mass is that of one band with both spins which would hold as many carriers.", "The moments are held in their order, which a real crystal may have lost at 300 K. Another order, even of nearly the same energy, can halve or double a heavy mass.", "Values are capped at 50 mₑ. A heavier mass is only rough, and the interpolation's noise can make it far too light.", "These masses can depend strongly on the U, and with the same U two codes differed by a quarter in one of our tests. Real carriers in such a crystal may hop as small polarons, which are left out.", "Coordinates of k are in the reciprocal axes of the conventional cell.", "The remaining notes are on the crystal's structure and ground state.", "In our tests on oxides, the gap in r²SCAN with a U missed measured ones by 0.5 eV on average, and was about as often too wide as too narrow.", "r²SCAN+U can choose the wrong magnetic order, or give one to a crystal that really has none."], "caution": "Some of these results are doubtful; see the notes after them.", "values": {"electron_mass_mₑ": 1.6, "electron_masses_by_direction_mₑ": {"at 9° from [101]": 0.71, "along b": 3.0, "at 8° from [10−1]": 8.0}, "electron_density_of_states_mass_mₑ": 1.5, "effective_density_of_conduction_states_at_300_K_per_cm3": 4.8e+19, "conduction_bottom_at": "zone-boundary point k = (0, 1, 0.5)", "distance_to_the_next_conduction_band_of_its_spin_eV": 0.56, "distance_to_the_conduction_bottom_of_the_other_spin_eV": 1.24, "hole_mass_mₑ": 2.8, "hole_masses_by_direction_mₑ": {"at 3° from [101]": 1.1, "at 2° from [10−1]": 5.9, "along b": "over 50"}, "hole_density_of_states_mass_mₑ": 5.1, "effective_density_of_valence_states_at_300_K_per_cm3": 2.9e+20, "valence_top_at": "zone-boundary point k = (0.5, 0.5, −0.5)", "distance_to_the_next_valence_band_of_its_spin_eV": 0.25, "distance_to_the_valence_top_of_the_other_spin_eV": 0.1}, "structure": {"cell": {"a": 5.103, "b": 8.76, "c": 5, "beta": 110.5}, "sites": [["Li", "4g", 0, 0.1643, 0], ["Mg", "2c", 0, 0, 0.5], ["Mg", "4h", 0, 0.3302, 0.5], ["Mn", "2b", 0, 0.5, 0], ["O", "4i", 0.2719, 0, 0.2358], ["O", "8j", 0.2365, 0.3446, 0.2494]], "relaxed_in": "r²SCAN+U (U = 1.7 eV on Mn)", "starting_structure": "a calculated one from the Alexandria database"}, "ground_state": {"method": "r²SCAN+U", "program": "dft", "energy_above_hull_meV_per_atom": 45, "magnetic_order": "ferromagnetic", "kind_of_order_is_decided_in_this_method": false}, "notes_on_the_results": {"notes": ["Holes, whose edge lies at the zone-boundary point k = (0.5, 0.5, −0.5): 1.10 mₑ at 3° from [101], 5.88 at 2° from [10−1] and 310 along b, with a harmonic mean of 2.77. Their density-of-states mass, that of one band with both spins which would hold as many carriers as all their valleys do, is 5.08 mₑ. At the edge's own wavevector, the next band of its spin lies 0.60 eV lower. Among the states within 0.1 eV of the edge, that vertical distance falls to about 0.25 eV. The other spin's edge lies about 0.10 eV lower.", "HSE06 puts the valence top at Γ, so the holes' masses may differ from these.", "The remaining notes are on the crystal's structure and ground state.", "The magnetic order is undecided, since the lowest states are too close to rank with confidence.", "The gap depends on the order: in r²SCAN+U and on the same k-points, another state, with opposed spins and no net moment, has a gap that is 0.45 eV wider."]}, "run_times": {"this_property": ["r²SCAN+U single point with band energies, 5 runs (12 atoms, 8×8×8 k-mesh, spin-polarised): from 18 s (bands at 289 k-points) to 31 s (bands at 262 k-points) on 16 vCPUs (Intel Xeon), summing to 2.2 min.", "BoltzTraP2, band interpolation and Boltzmann transport (12 atoms, 8 bands, 676 irreducible k-points): 19 s on 4 vCPUs (AMD EPYC).", "Together these used 36 vCPU-minutes."]}}